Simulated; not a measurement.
{"series": "Ions by the loss of H from PHFₙ, in the gas", "what_changes": "the number of F ligands, n", "about": "These values are gathered from the members' own records, and the series may have further members that aren't given here. A pair of members is compared in the methods that have both. The methods disagree on it if two put it in opposite orders, each by more than any stated margin, and it's otherwise too close to tell if one is within that margin. Signs are counted likewise. A percentage is null where the mean size is within the margin. Agreement between methods doesn't show that they're right.", "quantities": [{"quantity": "the threshold at 0 K of dissociative attachment, with the electron on what is lost, in eV", "methods_and_checks": ["A threshold is the least energy that an electron has to bring for the parts at rest, with no barrier or resonance calculated, and a negative one means that the step gives out energy. Single points in PySCF, in a triple-zeta basis with diffuse functions (quadruple zeta for CCSD(T)), on ωB97X-D3(BJ) structures, with a shared spin–orbit shift and, unless the value is vertical, zero-point energy. A member may never have been made. Each ion has the lowest form that any start reached. Other isomers weren't searched for, and may lie lower. Thresholds of attachment aren't checked against measurements."], "members": [{"member": "e⁻ + PH → P + H⁻", "ωB97M-V": 2.34, "PBE0-D3(BJ)": 2.47, "r²SCAN-D4": 2.43, "B2GP-PLYP-D3(BJ)": 2.48, "CCSD(T)": 2.26}, {"member": "e⁻ + PHF → PF + H⁻", "ωB97M-V": 2.35, "PBE0-D3(BJ)": 2.42, "r²SCAN-D4": 2.35, "B2GP-PLYP-D3(BJ)": 2.48, "CCSD(T)": 2.33}, {"member": "e⁻ + PHF2 → PF2 + H⁻", "ωB97M-V": 2.39, "PBE0-D3(BJ)": 2.41, "r²SCAN-D4": 2.32, "B2GP-PLYP-D3(BJ)": 2.55, "CCSD(T)": 2.46}], "agreement": {"margin": 0.05, "all methods": {"on_each_member's_sign": {"agree": 3, "disagree": 0}, "on_each_pair's_order": {"agree": 0, "disagree": 2, "too_close_to_tell": 1}}, "PBE0-D3(BJ) against ωB97M-V": {"on_each_member's_sign": {"agree": 3, "disagree": 0}, "on_each_pair's_order": {"agree": 0, "disagree": 0, "too_close_to_tell": 3}, "mean_difference": 0.0733, "mean_absolute_difference_as_percent_of_the_mean_size": 3.1, "mean_absolute_difference_in_changes_between_members_as_percent_of_their_mean_size": null}, "r²SCAN-D4 against ωB97M-V": {"on_each_member's_sign": {"agree": 3, "disagree": 0}, "on_each_pair's_order": {"agree": 0, "disagree": 0, "too_close_to_tell": 3}, "mean_difference": 0.00667, "mean_absolute_difference_as_percent_of_the_mean_size": 2.3, "mean_absolute_difference_in_changes_between_members_as_percent_of_their_mean_size": null}, "B2GP-PLYP-D3(BJ) against ωB97M-V": {"on_each_member's_sign": {"agree": 3, "disagree": 0}, "on_each_pair's_order": {"agree": 0, "disagree": 0, "too_close_to_tell": 3}, "mean_difference": 0.143, "mean_absolute_difference_as_percent_of_the_mean_size": 6.1, "mean_absolute_difference_in_changes_between_members_as_percent_of_their_mean_size": null}, "CCSD(T) against ωB97M-V": {"on_each_member's_sign": {"agree": 3, "disagree": 0}, "on_each_pair's_order": {"agree": 0, "disagree": 0, "too_close_to_tell": 3}, "mean_difference": -0.01, "mean_absolute_difference_as_percent_of_the_mean_size": 2.4, "mean_absolute_difference_in_changes_between_members_as_percent_of_their_mean_size": null}}}, {"quantity": "the threshold at 0 K of dissociative ionisation, in eV", "methods_and_checks": ["A threshold is the least energy that an electron has to bring for the parts at rest, with no barrier or resonance calculated, and a negative one means that the step gives out energy. Single points in PySCF, in a triple-zeta basis with diffuse functions (quadruple zeta for CCSD(T)), on ωB97X-D3(BJ) structures, with a shared spin–orbit shift and, unless the value is vertical, zero-point energy. A member may never have been made. Each ion has the lowest form that any start reached. Other isomers weren't searched for, and may lie lower. The check that follows covers only the members that are marked as within it. On 16 measured thresholds of dissociative ionisation (of halomethanes, three hydrides and three carbonyls), ωB97M-V is off by a mean of 0.25 eV (2.1%), which passes the limit of 3% that was set beforehand, as do its trends."], "members": [{"member": "e⁻ + PH → P⁺ + H + 2 e⁻", "ωB97M-V": 13.35, "PBE0-D3(BJ)": 13.57, "r²SCAN-D4": 13.72, "B2GP-PLYP-D3(BJ)": 13.33, "CCSD(T)": 13.47}, {"member": "e⁻ + PHF2 → PF2⁺ + H + 2 e⁻", "ωB97M-V": 11.88, "PBE0-D3(BJ)": 12.02, "r²SCAN-D4": 12.03, "B2GP-PLYP-D3(BJ)": 11.93, "CCSD(T)": 12.0}], "agreement": {"margin": 0.05, "all methods": {"on_each_member's_sign": {"agree": 2, "disagree": 0}, "on_each_pair's_order": {"agree": 1, "disagree": 0}}, "PBE0-D3(BJ) against ωB97M-V": {"on_each_member's_sign": {"agree": 2, "disagree": 0}, "on_each_pair's_order": {"agree": 1, "disagree": 0}, "mean_difference": 0.18, "mean_absolute_difference_as_percent_of_the_mean_size": 1.4, "mean_absolute_difference_in_changes_between_members_as_percent_of_their_mean_size": 5.4}, "r²SCAN-D4 against ωB97M-V": {"on_each_member's_sign": {"agree": 2, "disagree": 0}, "on_each_pair's_order": {"agree": 1, "disagree": 0}, "mean_difference": 0.26, "mean_absolute_difference_as_percent_of_the_mean_size": 2.1, "mean_absolute_difference_in_changes_between_members_as_percent_of_their_mean_size": 15.0}, "B2GP-PLYP-D3(BJ) against ωB97M-V": {"on_each_member's_sign": {"agree": 2, "disagree": 0}, "on_each_pair's_order": {"agree": 1, "disagree": 0}, "mean_difference": 0.015, "mean_absolute_difference_as_percent_of_the_mean_size": 0.3, "mean_absolute_difference_in_changes_between_members_as_percent_of_their_mean_size": 4.8}, "CCSD(T) against ωB97M-V": {"on_each_member's_sign": {"agree": 2, "disagree": 0}, "on_each_pair's_order": {"agree": 1, "disagree": 0}, "mean_difference": 0.12, "mean_absolute_difference_as_percent_of_the_mean_size": 1.0, "mean_absolute_difference_in_changes_between_members_as_percent_of_their_mean_size": 0.0}}}, {"quantity": "the threshold at 0 K of dissociative attachment, with the electron on what remains, in eV", "methods_and_checks": ["A threshold is the least energy that an electron has to bring for the parts at rest, with no barrier or resonance calculated, and a negative one means that the step gives out energy. Single points in PySCF, in a triple-zeta basis with diffuse functions (quadruple zeta for CCSD(T)), on ωB97X-D3(BJ) structures, with a shared spin–orbit shift and, unless the value is vertical, zero-point energy. A member may never have been made. Each ion has the lowest form that any start reached. Other isomers weren't searched for, and may lie lower. Thresholds of attachment aren't checked against measurements."], "members": [{"member": "e⁻ + PH → P⁻ + H", "ωB97M-V": 2.32, "PBE0-D3(BJ)": 2.29, "r²SCAN-D4": 2.34, "B2GP-PLYP-D3(BJ)": 2.33, "CCSD(T)": 2.31}, {"member": "e⁻ + PHF2 → PF2⁻ + H", "ωB97M-V": 2.39, "PBE0-D3(BJ)": 2.36, "r²SCAN-D4": 2.42, "B2GP-PLYP-D3(BJ)": 2.41, "CCSD(T)": 2.44}], "agreement": {"margin": 0.05, "all methods": {"on_each_member's_sign": {"agree": 2, "disagree": 0}, "on_each_pair's_order": {"agree": 1, "disagree": 0}}, "PBE0-D3(BJ) against ωB97M-V": {"on_each_member's_sign": {"agree": 2, "disagree": 0}, "on_each_pair's_order": {"agree": 1, "disagree": 0}, "mean_difference": -0.03, "mean_absolute_difference_as_percent_of_the_mean_size": 1.3, "mean_absolute_difference_in_changes_between_members_as_percent_of_their_mean_size": 0.0}, "r²SCAN-D4 against ωB97M-V": {"on_each_member's_sign": {"agree": 2, "disagree": 0}, "on_each_pair's_order": {"agree": 1, "disagree": 0}, "mean_difference": 0.025, "mean_absolute_difference_as_percent_of_the_mean_size": 1.1, "mean_absolute_difference_in_changes_between_members_as_percent_of_their_mean_size": 14.3}, "B2GP-PLYP-D3(BJ) against ωB97M-V": {"on_each_member's_sign": {"agree": 2, "disagree": 0}, "on_each_pair's_order": {"agree": 1, "disagree": 0}, "mean_difference": 0.015, "mean_absolute_difference_as_percent_of_the_mean_size": 0.6, "mean_absolute_difference_in_changes_between_members_as_percent_of_their_mean_size": 14.3}, "CCSD(T) against ωB97M-V": {"on_each_member's_sign": {"agree": 2, "disagree": 0}, "on_each_pair's_order": {"agree": 1, "disagree": 0}, "mean_difference": 0.02, "mean_absolute_difference_as_percent_of_the_mean_size": 1.3, "mean_absolute_difference_in_changes_between_members_as_percent_of_their_mean_size": 85.7}}}]}